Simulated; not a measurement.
{"formula": "Ga2O3", "crystal": "α-Ga2O3", "space_group": "R-3c", "property": "how much a point defect lowers the lattice thermal conductivity", "of": {"defect": "B on Ga's site", "site": "12c (0, 0, 0.1448)", "charge": 4, "unpaired_electrons": 0, "guest's_distance_from_that_site_in_r²SCAN_Å": 0.97, "masses_amu": {"B": 10.8, "Ga": 69.7}, "1e20_per_cm3_as_percent_of_the_atoms": 0.097}, "series": ["Defects on Ga's site in α-Ga2O3, at a charge of +4, as scatterers of heat", "B on Ga's site in α-Ga2O3, at each charge, as a scatterer of heat", "B on Ga's site in different crystals, at a charge of +4, as a scatterer of heat"], "method": {"programs": "VASP 6.6.1 for the forces, phono3py 4.13 for three-phonon scattering and the Boltzmann equation, FourPhonon 1.3 for four-phonon scattering, and our own scripts for the sum over the three lowest branches, isotope scattering (by Tamura's formula), relaxations, force constants and T-matrix", "steps": ["The defect's spin and starting structure were taken from a separate search of ours in VASP, among several structures. By that search's energies in r²SCAN, set against HSE06's band edges, this is its stable charge for Fermi levels from 0 to 0.37 eV above the valence-band top, in a gap of 4.64 eV.", "It was relaxed in r²SCAN in supercells of 80 and 160 sites, and from r²SCAN's structure in HSE06 and in PBEsol in 80, each at that method's own lattice constants, in a uniform background charge. Its distances and stretching constants are given for the large supercell in r²SCAN, and for the small one in the other two.", "In each of those, force constants were calculated for the guest and its first neighbours, and for any far-moved or spin-bearing atoms and their neighbours, by moves of ±0.02 Å, with symmetry used for equivalent atoms. In r²SCAN's small supercell that was done for the nearest 18 atoms, out to about the second neighbours, and every method takes the outer ones' part from there. In r²SCAN's large supercell it was also done for 6 atoms at the ends of the bonds beyond those that the strain weakens most, and every method takes their part from there. HSE06 and PBEsol take the change from the small supercell to the large one from r²SCAN. Further out, to about 8 Å, the change in the force constants comes from the defect's strain and the pure crystal's third-order constants.", "Each phonon's rate of scattering is the T-matrix's, which holds to all orders for one defect in an endless crystal (after Mingo and others, 2010). It's averaged over the defect's orientations, multiplied by the concentration, and added to the phonon's other rates. A rate that is given for a frequency is a weighted mean over the phonons within about 12% of it, each scaled to it as the fourth power (or within about 20% and as the square, for the pure crystal's). So near a sharp resonance it can be far from the rate at that very frequency. Mass and bonds interfere, so their separate parts don't add up to the whole. A resonance here is a frequency at which one scattering channel's phase shift rises through an odd multiple of π/2, where that channel scatters as strongly as it can. It may be sharp or very broad, and is counted only if the shift goes on by at least 0.1π before it falls back. The shifts are found with the crystal's spectrum smoothed over about 0.2% of its highest frequency, so a resonance that needs a sharper feature of that spectrum, such as a flat band's edge, isn't counted. In 200 tests on coarser grids of frequencies and wavevectors, 96% gave the same result within 3%. In the others the lowest resonance moved by up to 60%, or was found on only one grid.", "The pure crystal was relaxed in each method, at 0 K and with no thermal expansion. HSE06's was relaxed in r²SCAN with the hybrid's change in the forces and stress added, as found in a supercell of 80 atoms.", "Its harmonic force constants come from moving each atom by ±0.02 Å, in r²SCAN in a supercell of 160 atoms. HSE06's and PBEsol's are those, plus the method's own difference from r²SCAN in 80 atoms. Each supercell has one k-point, away from Γ, and a cutoff of 420 eV. The dipoles' long-range part has VASP's Born charges in PBEsol, and the electronic permittivity in r²SCAN from our DFT code. It's multiplied by 1.05 in HSE06 and 0.90 in PBEsol, as fitted to their distant force constants.", "Its third- and fourth-order constants were fitted to the forces in small, randomly shaken supercells, in r²SCAN and in PBEsol. HSE06 has no fit of its own. It takes r²SCAN's, with the third order multiplied by 0.96, the ratio of the two methods' cubic forces in one shaken supercell.", "The conductivity is the lattice's alone, with three-phonon, four-phonon and natural isotope scattering, and is a mean over directions unless one is named. Relaxation times were summed over a mesh of 2,535 wavevectors, except in the three lowest branches, which our own script summed over 6,000 distinct ones that crowd towards Γ. There the three- and four-phonon rates are interpolated, with the three-phonon ones near Γ calculated on meshes two and four times as fine. For longer waves than were calculated, both are taken to fall as the square of the frequency. What the full solution of the Boltzmann equation adds to the relaxation times' result was taken from a mesh of 441 wavevectors, and the tunnelling between branches was added."], "known_error": "This method missed our pass mark against measurements at 300 K. For 11 impurities that give few free carriers, r²SCAN's added thermal resistivity is typically off by a factor of 1.6, either way, where the mark was 1.5. The worst three are off by 2.5 to 3, and the conductivity itself typically by 22%. Of 21 pairs of their samples that differ clearly, 15 are in the right order. A twelfth impurity gave no result. No oxide is in that check. It's much worse for dopants that give free carriers. For five in Si, 3C-SiC and GaN, the measured added resistivity is typically four times r²SCAN's, and can be far more, probably because the carriers' own scattering is left out. So these values aren't those of a crystal with that many free carriers. The change in the force constants is cut off beyond the nearest atoms, in every method alike. Against r²SCAN's own forces for a frozen sound wave, on ten dopants, that put the bonds' part of the scattering off by about 10% in the middle of the acoustic band, and by a typical factor of 1.5 (2.7 at worst) at the lowest frequencies tested, either way. Against published calculations of 12 defects, r²SCAN's added resistivity is within 40% for nine. For three shallow dopants it's about two to four times smaller than theirs, which we haven't explained."}, "results": {"r²SCAN": {"mean_conductivity_at_300_K_without_free_carriers_W_per_m_K": {"pure": 16.2, "1e17 per cm³": 16.2, "1e18 per cm³": 16.1, "1e19 per cm³": 15.6, "1e20 per cm³": 12.4, "1e21 per cm³": 6.31}, "defects_per_cm3_that_lower_it_by": {"a tenth": 3.1e+19, "half": 4.8e+20}, "with_1e20_defects_per_cm3": {"fall_at_300_K_percent": 24, "added_thermal_resistivity_at_300_K_m_K_per_kW": 19, "conductivity_at_300_K_with_part_of_the_scattering_W_per_m_K": {"the change of mass alone": 15.7, "the change of the bonds alone": 12.2}, "other_conductivities_W_per_m_K": {"across c, at 300 K": {"pure": 16.4, "with_defects": 12.6}, "along c, at 300 K": {"pure": 15.7, "with_defects": 11.9}, "at 200 K": {"pure": 28.0, "with_defects": 18.3}, "at 400 K": {"pure": 11.6, "with_defects": 9.53}, "at 600 K": {"pure": 7.45, "with_defects": 6.62}, "with boundaries that limit free paths to 20 nm, at 300 K": {"pure": 5.98, "with_defects": 4.92}, "with boundaries that limit free paths to 100 nm, at 300 K": {"pure": 9.24, "with_defects": 7.03}, "with boundaries that limit free paths to 1000 nm, at 300 K": {"pure": 13.1, "with_defects": 9.67}}, "below_which_half_of_the_heat_is_carried_by_relaxation_times_at_300_K": {"frequency_THz": {"pure": 2.6}, "free_path_nm": {"pure": 65}}, "mean_scattering_rates_of_phonons_at_300_K_per_ns": {"1.5 THz": {"by_the_defects": 6.9, "by_their_mass_alone": 0.16, "by_their_bonds_alone": 7.0, "in_the_pure_crystal": 40}, "2 THz": {"by_the_defects": 27, "by_their_mass_alone": 0.49, "by_their_bonds_alone": 29, "in_the_pure_crystal": 70}, "3 THz": {"by_the_defects": 150, "by_their_mass_alone": 2.5, "by_their_bonds_alone": 180, "in_the_pure_crystal": 180}, "4 THz": {"by_the_defects": 150, "by_their_mass_alone": 11, "by_their_bonds_alone": 150, "in_the_pure_crystal": 370}, "6 THz": {"by_the_defects": 160, "by_their_mass_alone": 50, "by_their_bonds_alone": 160, "in_the_pure_crystal": 420}, "8 THz": {"by_the_defects": 190, "by_their_mass_alone": 61, "by_their_bonds_alone": 190, "in_the_pure_crystal": 850}}}, "lowest_resonance": {"frequency_THz": 3.1}, "the_guest's_neighbours": [{"to": "1 O", "distance_Å": 1.39, "stretching_constant_eV_per_Å2": 20.6}, {"to": "1 O", "distance_Å": 1.45, "stretching_constant_eV_per_Å2": 13.5}, {"to": "1 O", "distance_Å": 1.46, "stretching_constant_eV_per_Å2": 12.2}, {"to": "1 O", "distance_Å": 1.66, "stretching_constant_eV_per_Å2": 0.2}, {"to": "1 Ga", "distance_Å": 2.42, "stretching_constant_eV_per_Å2": 6.7}, {"to": "1 O", "distance_Å": 2.47}, {"to": "1 O", "distance_Å": 2.49, "stretching_constant_eV_per_Å2": 1.8}], "Ga's_neighbours_in_the_pure_crystal": [{"to": "3 O", "distance_Å": 1.93, "stretching_constant_eV_per_Å2": 6.8}, {"to": "3 O", "distance_Å": 2.07, "stretching_constant_eV_per_Å2": 1.5}], "principal_stiffnesses_against_moving_that_atom_alone_eV_per_Å2": {"B": [17.0, 32.1, 42.3], "Ga in the pure crystal": [15.2, 19.5, 19.5]}}, "HSE06": {"mean_conductivity_at_300_K_without_free_carriers_W_per_m_K": {"pure": 14.6, "1e17 per cm³": 14.6, "1e18 per cm³": 14.5, "1e19 per cm³": 14.0, "1e20 per cm³": 11.1, "1e21 per cm³": 5.74}, "defects_per_cm3_that_lower_it_by": {"a tenth": 3.1e+19, "half": 4.9e+20}, "with_1e20_defects_per_cm3": {"fall_at_300_K_percent": 24, "added_thermal_resistivity_at_300_K_m_K_per_kW": 21, "conductivity_at_300_K_with_part_of_the_scattering_W_per_m_K": {"the change of mass alone": 14.2, "the change of the bonds alone": 11.0}, "other_conductivities_W_per_m_K": {"across c, at 300 K": {"pure": 14.7, "with_defects": 11.3}, "along c, at 300 K": {"pure": 14.4, "with_defects": 10.9}, "at 200 K": {"pure": 24.8, "with_defects": 16.3}, "at 400 K": {"pure": 10.4, "with_defects": 8.62}, "at 600 K": {"pure": 6.83, "with_defects": 6.06}, "with boundaries that limit free paths to 20 nm, at 300 K": {"pure": 5.68, "with_defects": 4.72}, "with boundaries that limit free paths to 100 nm, at 300 K": {"pure": 8.57, "with_defects": 6.57}, "with boundaries that limit free paths to 1000 nm, at 300 K": {"pure": 11.9, "with_defects": 8.83}}, "below_which_half_of_the_heat_is_carried_by_relaxation_times_at_300_K": {"frequency_THz": {"pure": 2.6}, "free_path_nm": {"pure": 58}}, "mean_scattering_rates_of_phonons_at_300_K_per_ns": {"1.5 THz": {"by_the_defects": 9.5, "by_their_mass_alone": 0.16, "by_their_bonds_alone": 9.8, "in_the_pure_crystal": 47}, "2 THz": {"by_the_defects": 40, "by_their_mass_alone": 0.51, "by_their_bonds_alone": 45, "in_the_pure_crystal": 82}, "3 THz": {"by_the_defects": 180, "by_their_mass_alone": 2.6, "by_their_bonds_alone": 200, "in_the_pure_crystal": 220}, "4 THz": {"by_the_defects": 150, "by_their_mass_alone": 12, "by_their_bonds_alone": 150, "in_the_pure_crystal": 420}, "6 THz": {"by_the_defects": 160, "by_their_mass_alone": 49, "by_their_bonds_alone": 160, "in_the_pure_crystal": 470}, "8 THz": {"by_the_defects": 200, "by_their_mass_alone": 57, "by_their_bonds_alone": 200, "in_the_pure_crystal": 980}}}, "lowest_resonance": {"frequency_THz": 2.9}, "the_guest's_neighbours": [{"to": "1 O", "distance_Å": 1.4, "stretching_constant_eV_per_Å2": 21.2}, {"to": "1 O", "distance_Å": 1.45, "stretching_constant_eV_per_Å2": 13.7}, {"to": "1 O", "distance_Å": 1.46, "stretching_constant_eV_per_Å2": 12.2}, {"to": "1 O"}, {"to": "1 Ga", "distance_Å": 2.43, "stretching_constant_eV_per_Å2": 6.8}, {"to": "2 O", "distance_Å": 2.45, "stretching_constant_eV_per_Å2": 1.3}], "Ga's_neighbours_in_the_pure_crystal": [{"to": "3 O", "distance_Å": 1.92, "stretching_constant_eV_per_Å2": 6.3}, {"to": "3 O", "distance_Å": 2.08, "stretching_constant_eV_per_Å2": 1.1}], "principal_stiffnesses_against_moving_that_atom_alone_eV_per_Å2": {"B": [18.0, 34.3, 44.3], "Ga in the pure crystal": [14.7, 19.1, 19.1]}}, "PBEsol": {"mean_conductivity_at_300_K_without_free_carriers_W_per_m_K": {"pure": 15.1, "1e17 per cm³": 15.1, "1e18 per cm³": 15.0, "1e19 per cm³": 14.5, "1e21 per cm³": 5.81}, "defects_per_cm3_that_lower_it_by": {"a tenth": 3e+19, "half": 4.7e+20}, "with_1e20_defects_per_cm3": {"fall_at_300_K_percent": 24, "added_thermal_resistivity_at_300_K_m_K_per_kW": 21, "conductivity_at_300_K_with_part_of_the_scattering_W_per_m_K": {"the change of mass alone": 14.6, "the change of the bonds alone": 11.3}, "other_conductivities_W_per_m_K": {"across c, at 300 K": {"pure": 15.4, "with_defects": 11.8}, "along c, at 300 K": {"pure": 14.4, "with_defects": 10.8}, "at 200 K": {"pure": 26.0, "with_defects": 16.9}, "at 400 K": {"pure": 10.8, "with_defects": 8.82}, "at 600 K": {"pure": 6.99, "with_defects": 6.18}, "with boundaries that limit free paths to 20 nm, at 300 K": {"pure": 5.72, "with_defects": 4.7}, "with boundaries that limit free paths to 100 nm, at 300 K": {"pure": 8.75, "with_defects": 6.64}, "with boundaries that limit free paths to 1000 nm, at 300 K": {"pure": 12.3, "with_defects": 9.02}}, "below_which_half_of_the_heat_is_carried_by_relaxation_times_at_300_K": {"frequency_THz": {"pure": 2.5}, "free_path_nm": {"pure": 62}}, "mean_scattering_rates_of_phonons_at_300_K_per_ns": {"1.5 THz": {"by_the_defects": 9.0, "by_their_mass_alone": 0.18, "by_their_bonds_alone": 9.3, "in_the_pure_crystal": 43}, "2 THz": {"by_the_defects": 36, "by_their_mass_alone": 0.56, "by_their_bonds_alone": 40, "in_the_pure_crystal": 75}, "3 THz": {"by_the_defects": 160, "by_their_mass_alone": 2.9, "by_their_bonds_alone": 170, "in_the_pure_crystal": 200}, "4 THz": {"by_the_defects": 140, "by_their_mass_alone": 13, "by_their_bonds_alone": 150, "in_the_pure_crystal": 380}, "6 THz": {"by_the_defects": 160, "by_their_mass_alone": 48, "by_their_bonds_alone": 160, "in_the_pure_crystal": 420}, "8 THz": {"by_the_defects": 180, "by_their_mass_alone": 50, "by_their_bonds_alone": 180, "in_the_pure_crystal": 940}}}, "lowest_resonance": {"frequency_THz": 2.9}, "the_guest's_neighbours": [{"to": "1 O", "distance_Å": 1.41, "stretching_constant_eV_per_Å2": 19.9}, {"to": "1 O", "distance_Å": 1.46, "stretching_constant_eV_per_Å2": 12.7}, {"to": "1 O"}, {"to": "1 O"}, {"to": "1 O", "distance_Å": 2.44, "stretching_constant_eV_per_Å2": 2.0}, {"to": "1 Ga", "distance_Å": 2.44, "stretching_constant_eV_per_Å2": 6.1}, {"to": "1 O", "distance_Å": 2.5, "stretching_constant_eV_per_Å2": 1.9}], "Ga's_neighbours_in_the_pure_crystal": [{"to": "3 O", "distance_Å": 1.93, "stretching_constant_eV_per_Å2": 6.1}, {"to": "3 O", "distance_Å": 2.08, "stretching_constant_eV_per_Å2": 1.3}], "principal_stiffnesses_against_moving_that_atom_alone_eV_per_Å2": {"B": [17.2, 31.6, 40.3], "Ga in the pure crystal": [13.8, 18.0, 18.0]}}}, "structure": {"host": {"cell_in_Å": {"r²SCAN": {"a": 4.996, "c": 13.465}, "HSE06": {"a": 4.986, "c": 13.454}, "PBEsol": {"a": 5.004, "c": 13.452}}, "sites_in_r²SCAN": [["Ga", "12c", 0.0, 0.0, 0.1448], ["O", "18e", 0.3033, 0.0, 0.25]], "starting_structure": "a measured one from the Crystallography Open Database"}, "the_guest's_place_in_r²SCAN_as_fractions_of_the_cell": [0.019, 0.847, 0.185], "nearby_atoms_in_r²SCAN_in_Å_from_the_guest_with_x_along_a_and_y_in_the_plane_of_a_and_b": [["B", 0.0, 0.0, 0.0], ["O", 0.36, -0.77, -1.11], ["O", 1.01, 0.57, 0.87], ["O", -1.03, -0.62, 0.82], ["O", -0.73, 1.39, -0.55], ["Ga", -0.46, -2.38, 0.06], ["O", 0.27, 2.19, -1.1], ["O", -1.28, 2.01, 0.75], ["Ga", -0.41, 0.62, 2.51], ["O", 1.27, -2.39, 0.91], ["Ga", 2.09, -0.87, 1.78], ["Ga", 2.07, 2.1, 0.07], ["Ga", 2.01, -0.75, -2.17], ["O", 2.73, 0.84, -1.36], ["O", -1.96, -2.21, -1.36]]}, "notes": {"on all the methods": ["These values are for this defect alone, spread at random, with no clusters or precipitates. The higher concentrations may be far more than the crystal can dissolve.", "A charged defect comes with free carriers or with other defects that balance its charge, and their own scattering is left out, as is any heat that carriers conduct. For a shallow dopant, the free carriers can scatter more than the dopant does.", "The charge's pull on the ions is included only within the supercell. In 16 tests in r²SCAN, carrying it on to 11 Å by Coulomb's law typically raised the added resistivity by about 10% (from −4 to +21%), so it's probably a little low here, unless other charges screen that pull. The rates at the lowest frequencies typically rose by half, and at most nearly threefold, while some others fell. In 56 more tests it moved the lowest resonance by over 10% in about a tenth, and at most by a factor of two.", "In r²SCAN the guest has moved 1.0 Å off the site of the Ga that it replaces, so it isn't a plain substitution.", "Spin–orbit coupling is left out.", "In r²SCAN, the added resistivity at 1e20 per cm³ changes by 1.4% without the finest mesh of wavevectors, by relaxation times, and by 5.1% if the second neighbours' own force constants come from the strain alone.", "One of the pure crystal's shear moduli can be found from its long waves in two ways, which elasticity requires to agree. As speeds of sound, they differ by 13% in r²SCAN, probably from errors in the supercell's most distant force constants. ", "The pure crystal's own force constants and scattering rates were calculated once beforehand, in 842 core-hours, which the runs below leave out.", "VASP prints its BRMIX warning once in a charged cell's first, rough run, since that starts from neutral atoms' density. That one is harmless."]}, "run_times": ["r²SCAN relaxation in VASP, 2 runs (80 atoms): 770 to 1,557 s each on 16 vCPUs (AMD EPYC, Intel Xeon).", "r²SCAN force constants in VASP, 5 runs (80 atoms): 1,626 to 3,952 s each on 16 vCPUs (AMD EPYC, Intel Xeon).", "the change in the force constants, and the supercell's stability, 10 runs: 1 to 3 s each on 4 vCPUs (AMD EPYC, Intel Xeon).", "r²SCAN relaxation in VASP, 2 runs (160 atoms): 425 to 1,619 s each on 32 vCPUs (AMD EPYC, Intel Xeon).", "r²SCAN force constants in VASP, 19 runs (160 atoms): 1,449 to 3,685 s each on 32 vCPUs (AMD EPYC, Intel Xeon).", "the T-matrix, and the Boltzmann equation in phono3py, 3 runs: 215 to 404 s each on 16 vCPUs (AMD EPYC, Intel Xeon).", "the scattering's phase shifts, for any resonances, 3 runs: 69 to 130 s each on 16 vCPUs (AMD EPYC, Intel Xeon).", "HSE06 relaxation in VASP, 2 runs (80 atoms): 836 to 1,690 s each on 32 vCPUs (Intel Xeon).", "HSE06 force constants in VASP, 13 runs (80 atoms): 1,463 to 3,219 s each on 32 vCPUs (AMD EPYC, Intel Xeon).", "PBEsol relaxation in VASP (80 atoms): 436 s on 16 vCPUs (AMD EPYC).", "PBEsol force constants in VASP, 2 runs (80 atoms): 879 to 3,269 s each on 16 vCPUs (AMD EPYC, Intel Xeon)."]}